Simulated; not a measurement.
{"title": "Rh dissolved in TiN", "series": ["Guests in TiN, between the sites", "Guests in TiN, on the N site", "Guests in TiN, on the Ti site", "Rh in conducting nitrides, between the sites", "Rh in conducting nitrides, on a metal's site", "Rh in conducting nitrides, on a non-metal's site"], "method": "Plane-wave PAW DFT in our DFT code, in a neutral periodic cell of the ideal crystal, of fixed size, at 0 K, with no zero-point energy or spin–orbit coupling. The learned potential PET-OMat-S 1.0 proposed starting structures, and gives none of the values. r²SCAN relaxed them with quicker settings: a 2×2×2 k-mesh, a smearing of 0.2 eV, coarser grids, larger cores for a host's late metals, and plane waves that fade out around 390 eV. r²SCAN's energies are single points at those structures, on a 6×6×6 mesh (interpolated from a coarser one) with that cutoff at 510 eV and a search for lower electronic and magnetic states, and are extrapolated from a smearing of 0.1 eV to none. PBEsol, RPBE and optB86b-vdW gave single points on the coarse mesh, with spin only where r²SCAN has moments and with those structures stretched to each one's own lattice, and take r²SCAN's correction for the mesh.", "definitions": "A solution energy is that of putting one guest atom in the crystal, and is positive where that costs energy. The guest comes from face-centred cubic Rh. A removed host atom goes to a reservoir at either of two limits. Each is where the host meets that pure element (hexagonal close-packed Ti; N₂ gas) or, if that comes first, where the other element's vacancies cost nothing. Each method has its own limits, which are named as in r²SCAN. These are outer bounds, which ignore antisites, the host's other compounds and any that the guest would form. A relaxation volume is by how much the defect would swell a free crystal, from the cell's pressure. The strain energy is roughly what that swelling would take off the solution energy, and hasn't been taken off. A route's highest saddle includes the making of any vacancy, and so is its activation energy in equilibrium, along its easiest direction. Routes and sites that aren't listed aren't compared, and may be lower.", "known_errors": "These solution energies haven't been checked against measurements. Interstitials' barriers in compounds haven't been checked against measurements. In compounds, activation energies were on average 51% off the measured ones, and 9 of 10 were too high. That misses our mark for the values. In tests, a final mesh 1.6 times as dense moved 9 solution energies by 0.03 eV on average (0.9% of their size, and 0.06 eV at most). Cells of twice the size moved 15 solution energies by 0.05 eV on average (1.4% of their size, and 0.19 eV at most). VASP in our DFT code's place moved 9 solution energies by 0.01 eV on average (0.3% of their size, and 0.03 eV at most).", "host": {"name": "TiN", "structure": "rock salt", "space_group": "Fm-3m (225)", "r²SCAN lattice constants, Å": [4.232, 4.232, 4.232], "r²SCAN bulk modulus, GPa": 296, "supercell": "128 sites, at least 11.97 Å from their images", "formation energy, eV per atom": {"r²SCAN": -1.95, "PBEsol": -1.93, "RPBE": -1.52, "optB86b-vdW": -1.94}, "r²SCAN mean Bader charges, e": {"Ti": 1.83, "N": -1.83}, "r²SCAN chemical potentials, in eV from the pure elements'": {"Ti-rich (where N vacancies cost nothing)": {"Ti": -0.89, "N": -3.01}, "N-rich (where Ti vacancies cost nothing)": {"Ti": -3.11, "N": -0.8}}}, "sites": {"on the Ti site": {"solution energy, eV": {"against pure Ti": {"r²SCAN": 5.73, "PBEsol": 6.08, "RPBE": 5.58, "optB86b-vdW": 5.96}, "Ti-rich (where N vacancies cost nothing)": {"r²SCAN": 4.84, "PBEsol": 4.99, "RPBE": 4.59, "optB86b-vdW": 5.02}, "N-rich (where Ti vacancies cost nothing)": {"r²SCAN": 2.62, "PBEsol": 2.45, "RPBE": 2.83, "optB86b-vdW": 2.5}}, "agreement": "r²SCAN, PBEsol, RPBE and optB86b-vdW put its value against pure Ti from 5.58 to 6.08 eV, a spread of 9% of r²SCAN's value.", "in r²SCAN": {"guest's nearest atoms' distances, Å": {"N": [2.22, 2.22, 2.22, 2.22, 2.22, 2.22]}, "guest's Bader charge, e": 0.65, "guest's Bader volume, Å³": 12.6, "guest's moment, μB": 1.18, "relaxation volume, Å³": 3.0, "those distances in the perfect crystal, Å": {"N": [2.12, 2.12, 2.12, 2.12, 2.12, 2.12]}, "guest's distance from the site, Å": 0.0, "largest move of a host atom, Å": 0.1, "strain energy of the fixed cell, eV": 0.01, "atoms around the guest (x y z from it, Å)": "N 0.00 -2.22 0.00; N 2.22 0.00 0.00; N -2.22 0.00 0.00; N 0.00 2.22 0.00; N 0.00 0.00 2.22; N 0.00 0.00 -2.22; Ti 2.11 0.00 2.11; Ti -2.11 -2.11 0.00; Ti 0.00 -2.11 -2.11; Ti 0.00 2.11 2.11; Ti 2.11 2.11 0.00; Ti -2.11 0.00 -2.11; Ti 0.00 -2.11 2.11; Ti 2.11 -2.11 0.00; Ti -2.11 0.00 2.11; Ti 2.11 0.00 -2.11; Ti -2.11 2.11 0.00; Ti 0.00 2.11 -2.11"}}, "on the N site": {"solution energy, eV": {"against pure N": {"r²SCAN": 6.99, "PBEsol": 7.01, "RPBE": 6.02, "optB86b-vdW": 6.87}, "Ti-rich (where N vacancies cost nothing)": {"r²SCAN": 3.98, "PBEsol": 4.24, "RPBE": 3.98, "optB86b-vdW": 3.94}, "N-rich (where Ti vacancies cost nothing)": {"r²SCAN": 6.19, "PBEsol": 6.77, "RPBE": 5.74, "optB86b-vdW": 6.45}}, "agreement": "r²SCAN, PBEsol, RPBE and optB86b-vdW put its value against pure N from 6.02 to 7.01 eV, a spread of 14% of r²SCAN's value.", "in r²SCAN": {"guest's nearest atoms' distances, Å": {"Ti": [2.32, 2.32, 2.32, 2.32, 2.32, 2.32]}, "guest's Bader charge, e": -1.27, "guest's Bader volume, Å³": 17.1, "guest's moment, μB": 0.0, "relaxation volume, Å³": 13.6, "those distances in the perfect crystal, Å": {"Ti": [2.12, 2.12, 2.12, 2.12, 2.12, 2.12]}, "guest's distance from the site, Å": 0.0, "largest move of a host atom, Å": 0.21, "strain energy of the fixed cell, eV": 0.14, "atoms around the guest (x y z from it, Å)": "Ti 0.00 2.32 0.00; Ti -2.32 0.00 0.00; Ti 0.00 0.00 -2.32; Ti 0.00 0.00 2.32; Ti 2.32 0.00 0.00; Ti 0.00 -2.32 0.00; N -2.14 0.00 -2.14; N 2.14 2.14 0.00; N 0.00 2.14 2.14; N -2.14 -2.14 0.00; N 0.00 -2.14 -2.14; N 2.14 0.00 2.14; N -2.14 2.14 0.00; N 0.00 2.14 -2.14; N -2.14 0.00 2.14; N 2.14 0.00 -2.14; N 0.00 -2.14 2.14; N 2.14 -2.14 0.00"}}, "added, as an interstitial": {"solution energy, eV": {"r²SCAN": 9.43, "PBEsol": 9.55, "RPBE": 8.82, "optB86b-vdW": 9.37}, "agreement": "r²SCAN, PBEsol, RPBE and optB86b-vdW put it from 8.82 to 9.55 eV, a spread of 8% of r²SCAN's value.", "in r²SCAN": {"form": "The guest lies off the sites, 1.31 Å from the nearest. Empty or shared site: Ti (1.3 Å from the guest). An atom of Ti (2.1 Å from the guest) lies off the sites, 1.91 Å from an atom of N.", "guest's nearest atoms' distances, Å": {"N": [2.0, 2.0, 2.0, 2.39], "Ti": [2.08, 2.36, 2.36, 2.36]}, "guest's Bader charge, e": 0.04, "guest's Bader volume, Å³": 12.4, "guest's moment, μB": 0.0, "relaxation volume, Å³": 24.8, "atoms around the guest (x y z from it, Å)": "N 0.84 0.84 -1.60; N -1.60 0.84 0.84; N 0.84 -1.60 0.84; Ti 1.20 1.20 1.20; Ti -1.55 -1.55 0.88; Ti 0.88 -1.54 -1.55; Ti -1.54 0.88 -1.55; N -1.38 -1.38 -1.38; N 0.79 0.79 3.02; N 3.02 0.79 0.79; N 0.79 3.02 0.79; Ti 0.77 -1.40 2.89; Ti -1.40 0.77 2.89; Ti 2.89 -1.40 0.77; Ti 2.89 0.77 -1.40; Ti -1.40 2.89 0.77; Ti 0.77 2.89 -1.40; N -1.36 -1.36 2.89; N 2.89 -1.36 -1.36; N -1.36 2.89 -1.36", "strain energy of the fixed cell, eV": 0.47}}}, "compared": {"Ti-rich (where N vacancies cost nothing)": {"lowest of these sites": {"r²SCAN": "N site", "PBEsol": "N site", "RPBE": "N site", "optB86b-vdW": "N site"}, "each route's highest saddle over the guest on its lowest site, or in a pair with a vacancy where that lies lower, eV": {"as an interstitial": {"r²SCAN": 5.99, "PBEsol": 5.91, "RPBE": 5.4, "optB86b-vdW": 5.97}, "by Ti vacancies": {"r²SCAN": 5.91, "PBEsol": 6.01, "RPBE": 4.69, "optB86b-vdW": 6.24}, "by N vacancies": {"r²SCAN": 3.42, "PBEsol": 3.36, "RPBE": 2.99, "optB86b-vdW": 3.36}}, "such a pair's depth under the lowest site, with its vacancy paid for and with no clusters, eV": {"on N sites": {"r²SCAN": 0.05, "PBEsol": 0.05, "RPBE": 0.05, "optB86b-vdW": 0.04}}, "lowest of these routes": {"r²SCAN": "by N vacancies", "PBEsol": "by N vacancies", "RPBE": "by N vacancies", "optB86b-vdW": "by N vacancies"}}, "N-rich (where Ti vacancies cost nothing)": {"lowest of these sites": {"r²SCAN": "Ti site", "PBEsol": "Ti site", "RPBE": "Ti site", "optB86b-vdW": "Ti site"}, "each route's highest saddle over the guest on its lowest site, or in a pair with a vacancy where that lies lower, eV": {"as an interstitial": {"r²SCAN": 7.48, "PBEsol": 8.13, "RPBE": 6.81, "optB86b-vdW": 7.79}, "by Ti vacancies": {"r²SCAN": 2.97, "PBEsol": 3.16, "RPBE": 2.57, "optB86b-vdW": 3.03}, "by N vacancies": {"r²SCAN": 9.34, "PBEsol": 10.66, "RPBE": 7.93, "optB86b-vdW": 10.22}}, "such a pair's depth under the lowest site, with its vacancy paid for and with no clusters, eV": {"on Ti sites": {"r²SCAN": 0.18, "PBEsol": 0.5, "RPBE": 0.31, "optB86b-vdW": 0.43}}, "lowest of these routes": {"r²SCAN": "by Ti vacancies", "PBEsol": "by Ti vacancies", "RPBE": "by Ti vacancies", "optB86b-vdW": "by Ti vacancies"}}}, "run_times": ["r²SCAN relaxation of the perfect supercell, in our DFT code (128 atoms): 56 s on 16 vCPUs (AMD EPYC).", "r²SCAN single points at the full cutoff, on the fine mesh with a search for lower electronic states, and on the coarse mesh, in our DFT code (128 atoms): 344 s on 32 vCPUs (AMD EPYC).", "single points in PBEsol, RPBE, optB86b-vdW, in our DFT code (128 atoms): 128 s on 8 vCPUs (AMD EPYC).", "relaxations of a reference crystal or molecule in each functional, in our DFT code, 8 runs (1 to 2 atoms): 6 to 13 s each on 8 vCPUs (AMD EPYC).", "a search for single sites' forms with the learned potential PET-OMat-S 1.0, which only proposes structures, 2 runs (128 atoms): 74 to 114 s each on 4 vCPUs (AMD EPYC).", "r²SCAN relaxations of one site, in our DFT code, 2 runs (128 atoms): 230 to 704 s each on 8 vCPUs (Intel Xeon 6975P-C).", "r²SCAN single points at the full cutoff, on the fine mesh with a search for lower electronic states, and on the coarse mesh, in our DFT code, 5 runs (128 to 129 atoms): 33 to 38 s each on one H100.", "single points in PBEsol, RPBE, optB86b-vdW, in our DFT code, 3 runs (128 to 129 atoms): 12 to 34 s each on one H100.", "a search for forms and paths with the learned potential PET-OMat-S 1.0, which only proposes structures (129 atoms): 646 s on 8 vCPUs (AMD EPYC).", "a stretch of the search for the lowest path, which is many r²SCAN relaxations and elastic bands, in our DFT code (129 atoms): 193 s on one H100."]}